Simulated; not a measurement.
{"formula": "Fr2S2O6", "space_group": "P6_3mc", "property": "electric field gradients and quadrupole couplings", "method": {"name": "r²SCAN", "program": "dft", "known_error": "In our tests on 74 crystals, 83 quadrupole couplings of various elements lay typically 10% from the measured ones, and within 25% four times in five, though small ones can be far off."}, "notes": ["The gradients are for atoms at rest. Vzz is the tensor's principal value of largest size. A coupling is the size of eQVzz/h, for the isotope's tabulated quadrupole moment Q (Stone, IAEA, INDC(NDS)-0833, 2021). A site's number counts its element's sites in the structure's order.", "We haven't compared a gradient at Fr1 and Fr2 with measurement, so the known error doesn't cover it.", "The values leave out spin–orbit coupling.", "The remaining notes are on the crystal's structure and ground state.", "Nearly all the compounds of Fr from which the hull is built are copies of like elements' compounds, so a missing competing phase is likelier than usual.", "The gap in r²SCAN is typically 20 to 30% too narrow, by our tests."], "values": {"sites": {"Fr1": {"Vzz_1e21_V_per_m2": 17.4, "asymmetry": 0.0}, "Fr2": {"Vzz_1e21_V_per_m2": 9.81, "asymmetry": 0.0}, "S1": {"Vzz_1e21_V_per_m2": -0.08, "asymmetry": 0.0, "isotope": "33S", "quadrupole_coupling_size_MHz": 0.134, "highest_NQR_line_MHz": 0.067}, "S2": {"Vzz_1e21_V_per_m2": -0.72, "asymmetry": 0.0, "isotope": "33S", "quadrupole_coupling_size_MHz": 1.22, "highest_NQR_line_MHz": 0.608}, "O1": {"Vzz_1e21_V_per_m2": 12.1, "asymmetry": 0.25, "Vzz_axis": "towards a neighbouring S", "isotope": "17O", "quadrupole_coupling_size_MHz": 7.47, "highest_NQR_line_MHz": 2.21}, "O2": {"Vzz_1e21_V_per_m2": 11.8, "asymmetry": 0.3, "Vzz_axis": "towards a neighbouring S", "isotope": "17O", "quadrupole_coupling_size_MHz": 7.33, "highest_NQR_line_MHz": 2.16}}}, "structure": {"cell": {"a": 6.5, "c": 11.723}, "sites": [["Fr", "2a", 0, 0, 0], ["Fr", "2b", "1/3", "2/3", 0.2402], ["S", "2b", "1/3", "2/3", 0.7231], ["S", "2b", "1/3", "2/3", 0.907], ["O", "6c", 0.2074, 0.7926, 0.6933], ["O", "6c", 0.4589, 0.5411, 0.9393]], "relaxed_in": "r²SCAN", "starting_structure": "a guess, made by putting other elements into another crystal's structure, with its cell estimated from like compounds, by learned potentials and a fit to DFT's volumes"}, "ground_state": {"method": "r²SCAN", "program": "dft", "energy_above_hull_meV_per_atom": 16, "magnetic_order": "none"}, "notes_on_the_results": {"notes": ["By Löwdin's projections, O1's p orbital along the axis of Vzz holds 1.46 electrons, and the two across it 1.78 each on average; O2's p orbital along the axis of Vzz holds 1.46 electrons, and the two across it 1.78 each on average. These counts move charge from anions to cations, so they compare only between sites with like neighbours, and to about 0.03 electron. In our tests such counts followed large changes of a gradient, but not always those of about 10%."]}, "run_times": {"this_property": ["r²SCAN single point with electric field gradients (20 atoms, 144 k-points): 51 s on 4 vCPUs (Intel Xeon).", "r²SCAN single point (20 atoms, 144 k-points): 1.9 min on 4 vCPUs (Intel Xeon).", "Together these used 11 vCPU-minutes."]}}